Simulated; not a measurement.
{"formula": "InAlP2", "space_group": "P-4m2", "property": "point defect", "of": {"defect": "C on P's site"}, "method": {"name": "r²SCAN supercell at one k-point, searched from several starting structures in PBEsol, corrected for its size, and set against HSE06's band edges, with the energies of the states that are stable or nearly so from a larger supercell of 96 atoms", "program": "VASP 6.6.1, with our DFT code for the band edges and the permittivity, and pydefect 0.10.1 for the correction", "known_error": "Twenty-four acceptors' levels were 0.26 eV from measured ones on average, and mostly too deep; formation energies were 0.5 eV off for Schottky and Frenkel pairs, nearly all in halides, and a like calculation of neutral oxygen vacancies was 0.8 eV off; those tests had no larger supercell, with which 21 acceptors' error fell from 0.22 to 0.16 eV."}, "notes": ["Only the nearest neighbours are listed, so longer bonds may be left out.", "The remaining notes are on the crystal's structure and ground state.", "The gap in r²SCAN is typically 20 to 30% too narrow, by our tests."], "caution": "Some of these results are doubtful; see the notes after them.", "values": {"host_band_gap_eV": 2.27, "stable_charges": [0, -1], "transition_levels": [{"charges": "0/-1", "above_valence_band_eV": 0.06, "below_conduction_band_eV": 2.21, "kind": "shallow acceptor"}], "formation_energy_with_fermi_level_at_valence_band_top_eV": {"0": 2.8, "-1": 2.86}, "formation_energy_with_fermi_level_in_mid_gap_eV": 1.72, "growth_for_these_energies": {"favours_the_defect": "most", "chemical_potentials_from_elements_at_0_K_eV": {"C": 0.0, "P": -0.76}, "in_equilibrium_with": ["the phases into which the crystal would decompose, in its place", "elemental C", "elemental In", "solid AlP from the Materials Project"]}}, "structure": {"cell": {"a": 4.017, "c": 5.693}, "sites": [["In", "1a", 0, 0, 0], ["Al", "1c", 0.5, 0.5, 0.5], ["P", "2g", 0, 0.5, 0.2725]], "relaxed_in": "r²SCAN", "starting_structure": "a calculated one, made by putting other elements into a structure from the Materials Project or the Crystallography Open Database and relaxing it with the learned potential PET-OMat"}, "ground_state": {"method": "r²SCAN", "program": "our DFT code", "energy_above_hull_meV_per_atom": 14, "magnetic_order": "none"}, "notes_on_the_results": {"notes": ["Charges from +3 to −1 were calculated, in a supercell of 48 atoms whose images lie 10.6 Å apart. There, at one mean-value k-point, away from Γ, VASP relaxed 22 defect structures with PBEsol, and then, with r²SCAN, the best at each charge that the defect held. A relaxation stops, often at its first step in the second functional, once it is predicted to gain under 4 meV more in the first or 8 meV in the second, and that gain is counted. One that runs out of steps may have up to 50 meV left. The size correction (after Kumagai and Oba) uses a static permittivity of 10.9.", "Aligned by the mean electrostatic potential, HSE06's valence-band top lies 0.28 eV below r²SCAN's, and its conduction-band bottom 0.08 eV above r²SCAN's, whose gap is 1.92 eV with the supercell's settings. Unless it is said below, a deep level stays put while those edges move, so its depth changes by that edge's shift.", "With r²SCAN, VASP also relaxed the states that are stable or nearly so in a larger supercell, of 96 atoms whose images lie 13.9 Å apart, and corrected them likewise. That changed their energies by −0.03 eV at −1. The results include those changes, while the structures and any other state's energy are the first cell's. Counting from the valence-band top, the first cell alone gave (0/−1) shallow, about 0.057 eV from the valence-band top by a hydrogen-like model.", "The level (0/−1) is shallow: no deeper state of its hole was found by a search that began in PBEsol, and a hydrogen-like model with a calculated band mass of 0.5 free-electron masses binds it by roughly 0.057 eV.", "At a charge of −1, it has 2 Al at 2.01 Å and 2 In at 2.24 Å, where P had 2 Al at 2.39 Å and 2 In at 2.54 Å.", "These energies put the crystal 14 meV per atom above its competing phases of other formulas, which is within the functional's error, so it is taken as level with them, which narrows the chemical potentials' range or fixes them.", "With the Fermi level at the valence-band top, the formation energy is 4.29 eV at a charge of +3, 3.96 eV at +2 and 3.77 eV at +1. By these runs those charges are never stable, and in a larger cell the defect may not keep them.", "The remaining notes are on the crystal's structure and ground state.", "Another structure of this formula, one from Alexandria in space group I-42d, lies 14 meV per atom below the crystal."]}, "run_times": {"this_property": ["Our DFT code, r²SCAN single point (4 atoms, 96 k-points): 8 s on 4 vCPUs (Intel Xeon Platinum 8259CL).", "Our DFT code, HSE06 single point with band energies (4 atoms, 108 k-points, bands at 2 k-points): 9 s on 16 vCPUs (AMD EPYC).", "Our DFT code, r²SCAN single point with band energies (4 atoms, 245 k-points, bands at 4 k-points): 7 s on 4 vCPUs (AMD EPYC 7R43).", "Our DFT code, r²SCAN DFPT Γ-point phonons, permittivity and Born charges with their ground state (4 atoms, 150 k-points, 700-point k-mesh for the density and further k-points of its own for the field's response): 51 s on 4 vCPUs (Intel Xeon).", "pydefect, finite-size charge corrections, 25 runs: 2 to 3 s each on 4 vCPUs (AMD EPYC), summing to 53 s.", "Its runs, timed or not, include those on the perfect crystal, and any on an element, but not those behind its hull of competing phases."]}}